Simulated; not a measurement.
{"formula": "CdFeNpO6", "space_group": "P4_2nm", "property": "Bader charges", "method": {"name": "r²SCAN+U (U = 2.5 eV on Fe and 1 eV on Np), with Bader's analysis of the density", "program": "our DFT code", "known_error": "In our tests on over 100 crystals, our DFT code's and VASP's mean charges of an element differed by 0.01 e in the median, and by about 0.3 e at most, in perchlorates, where our DFT code's match a calculation with all the electrons."}, "notes": ["A Bader charge is not an oxidation state: in a salt it's usually smaller, and in an alloy it also counts how the atoms share the space.", "Our own script averages the atoms' charges, and gives any maximum of the density on a bond between two like atoms of a non-metal or metalloid to those atoms.", "The values leave out spin–orbit coupling.", "The remaining notes are on the crystal's structure and ground state.", "In our tests on oxides, the gap in r²SCAN with a U missed measured ones by 0.5 eV on average, and was about as often too wide as too narrow.", "With spin–orbit coupling a gap in r²SCAN+U is usually too narrow, so it needn't be nearer the real one than the gap without.", "r²SCAN+U can choose the wrong magnetic order, or give one to a crystal that really has none."], "caution": "The crystal's structure or ground state is in some doubt; see the notes after the results.", "values": {"mean_charges_e": {"Cd": 1.41, "Fe": 1.97, "Np": 2.96, "O": -1.06}, "mean_basin_volumes_Å3": {"Cd": 13.7, "Fe": 7.8, "Np": 13.3, "O": 13.3}}, "structure": {"cell": {"a": 4.878, "c": 9.639}, "sites": [["Cd", "2a", 0, 0, 0], ["Fe", "2a", 0, 0, 0.3318], ["Np", "2a", 0, 0, 0.6668], ["O", "4c", 0.1789, 0.1789, 0.4997], ["O", "4c", 0.2086, 0.2086, 0.8143], ["O", "4c", 0.2086, 0.2086, 0.1817]], "relaxed_in": "r²SCAN+U (U = 2.5 eV on Fe and 1 eV on Np)", "starting_structure": "a calculated one from the Alexandria database"}, "ground_state": {"method": "r²SCAN+U", "program": "our DFT code", "energy_above_hull_meV_per_atom": 121, "magnetic_order": "antiferromagnetic"}, "notes_on_the_results": {"notes": ["The remaining notes are on the crystal's structure and ground state.", "The ground state's band edges weren't searched for again with spin–orbit coupling, so its gap with that may be too wide."]}, "run_times": {"this_property": ["Our DFT code, r²SCAN+U single point with Bader charges (36 atoms, 96 k-points, spin-polarised): 40 s on 16 vCPUs (AMD EPYC)."]}}